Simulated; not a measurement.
{"formula": "MnGe2Te4", "space_group": "R-3m", "property": "band gap", "method": {"name": "HSE06, without phonons or spin–orbit coupling", "program": "dft", "known_error": "In our tests HSE06 left no gap in two magnets that are measured to have one of about 1 eV or more."}, "notes": ["The calculation keeps the crystal's symmetry, so it could miss a gap that needs orbitals or charges to order, or atoms to pair.", "The remaining notes are on the crystal's structure and ground state.", "r²SCAN+rVV10 can give a metal moments that are too large, or that the real one lacks, and can choose the wrong order."], "caution": "The crystal's structure or ground state is in some doubt; see the notes after the results.", "structure": {"cell": {"a": 3.988, "c": 41.307}, "sites": [["Mn", "3a", 0, 0, 0], ["Ge", "6c", 0, 0, 0.2434], ["Te", "6c", 0, 0, 0.1263], ["Te", "6c", 0, 0, 0.3706]], "relaxed_in": "r²SCAN+rVV10", "starting_structure": "a calculated one from the Alexandria database"}, "values": {"band_gap_eV": 0.0}, "ground_state": {"method": "r²SCAN+rVV10", "program": "dft", "energy_above_hull_meV_per_atom": 5, "band_gap_eV": 0.0, "band_gap_with_spin_orbit_eV": 0.0, "magnetic_order": "antiferromagnetic"}, "notes_on_the_results": {"notes": ["The remaining notes are on the crystal's structure and ground state.", "A non-collinear magnetic order, of which none was calculated, is likely to be lower.", "In its magnetic order, a distortion strains the crystal by up to 0.4% and shifts atoms by up to 0.04 Å, which is averaged out in the structure that is given."]}, "run_times": {"this_property": ["HSE06 single point with band energies, 2 runs (28 atoms, 10 k-points, bands at 8 k-points, spin-polarised): 16 to 18 min each on 32 vCPUs (AMD EPYC).", "PBEsol+U single point, 2 runs (28 atoms, 10 k-points, spin-polarised): 23 to 25 s each on 4 vCPUs (AMD EPYC).", "PBEsol+U search for the lowest filling of the orbitals (28 atoms, 10 k-points, spin-polarised, light settings): 85 s on 4 vCPUs (AMD EPYC).", "Together these used 18 vCPU-hours."]}}